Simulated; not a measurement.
{"formula": "Zr3Ti2Ga3", "space_group": "P6_3/mcm", "property": "shifts of the vibrations at Γ with pressure", "method": {"name": "harmonic modes at Γ, from force constants by displacements in r²SCAN, in cells with 2% less and more volume, with the shape and atoms relaxed, in the same magnetic order", "program": "The DFT code, with our own scripts for the modes and their slopes", "known_error": "In our only test on a metal, Sb, the slope was nearly twice the measured one, while in 14 insulators without moments, half of 62 measured slopes, all under 10 cm⁻¹ per GPa, were met within 0.4."}, "notes": ["A Grüneisen parameter is −d ln ν/d ln V, and a slope is that times the frequency over the bulk modulus, both at zero pressure and 0 K.", "In our tests, two codes' Grüneisen parameters differed by up to 0.15 for lines above 170 cm⁻¹, and mostly by up to 0.4 for those from 90 to 150, and none under 90 was compared. For a line near 90 cm⁻¹ that pressure softens fast, they were −5.9 and −4.4.", "In our tests on 20 non-magnetic metals in r²SCAN, 1.5 times the k-points along each axis changed the highest line's Grüneisen parameter by 3% or less in 18, and by 10 and 14% in the other two.", "The k-points can move a metal's low modes far: in our tests a denser mesh raised one by half in one metal, and made a large imaginary one real in another.", "The remaining notes are on the crystal's structure and ground state.", "r²SCAN can give a metal moments that are too large, or that the real one lacks, and can choose the wrong order."], "caution": "Some of these results are doubtful; see the notes after them.", "structure": {"cell": {"a": 7.928, "c": 5.491}, "sites": [["Zr", "6g", 0.2443, 0, 0.25], ["Ti", "4d", "1/3", "2/3", 0], ["Ga", "6g", 0.5999, 0, 0.25]], "relaxed_in": "r²SCAN", "starting_structure": "a measured one from the Crystallography Open Database"}, "values": {"highest_mode_slope_cm-1_per_GPa": 4.5, "highest_mode_gruneisen_parameter": 1.99, "least_gruneisen_parameter_of_modes_from_50_cm-1": -0.9, "modes": [{"frequency_cm-1": 67, "symmetry": "E1g", "allowed_in": "Raman", "gruneisen_parameter": -0.9, "slope_cm-1_per_GPa": -0.5, "kinetic_energy_and_motion": "Ga 55%, Zr 32%"}, {"frequency_cm-1": 102, "symmetry": "E2g", "allowed_in": "Raman", "gruneisen_parameter": 1.2, "slope_cm-1_per_GPa": 1.1, "kinetic_energy_and_motion": "Zr 74%, Ga 25%"}, {"frequency_cm-1": 113, "symmetry": "B2g", "allowed_in": "neither Raman nor infrared", "gruneisen_parameter": 2.0, "slope_cm-1_per_GPa": 1.9, "kinetic_energy_and_motion": "Ga 82%, Zr 18%"}, {"frequency_cm-1": 117, "symmetry": "E2u", "allowed_in": "neither Raman nor infrared", "gruneisen_parameter": 1.2, "slope_cm-1_per_GPa": 1.2, "kinetic_energy_and_motion": "Ga 59%, Zr 39%"}, {"frequency_cm-1": 126, "symmetry": "E1u", "allowed_in": "infrared", "gruneisen_parameter": 1.0, "slope_cm-1_per_GPa": 1.1, "kinetic_energy_and_motion": "Zr 39%, Ga 39%, Ti 22%"}, {"frequency_cm-1": 135, "symmetry": "A2g", "allowed_in": "neither Raman nor infrared", "gruneisen_parameter": 1.1, "slope_cm-1_per_GPa": 1.3, "kinetic_energy_and_motion": "Ga 57%, Zr 38%"}, {"frequency_cm-1": 138, "symmetry": "E1g", "allowed_in": "Raman", "gruneisen_parameter": 1.2, "slope_cm-1_per_GPa": 1.4, "kinetic_energy_and_motion": "Zr 67%, Ga 19%"}, {"frequency_cm-1": 140, "symmetry": "B2u", "allowed_in": "neither Raman nor infrared", "gruneisen_parameter": 1.3, "slope_cm-1_per_GPa": 1.6, "kinetic_energy_and_motion": "Ga 56%, Zr 44%"}, {"frequency_cm-1": 143, "symmetry": "B1u", "allowed_in": "neither Raman nor infrared", "gruneisen_parameter": 1.4, "slope_cm-1_per_GPa": 1.6, "kinetic_energy_and_motion": "Zr 58%, Ga 42%"}, {"frequency_cm-1": 144, "symmetry": "E2g", "allowed_in": "Raman", "gruneisen_parameter": 1.3, "slope_cm-1_per_GPa": 1.6, "kinetic_energy_and_motion": "Zr 59%, Ga 22%, Ti 19%"}, {"frequency_cm-1": 146, "symmetry": "A1g", "allowed_in": "Raman", "gruneisen_parameter": 1.3, "slope_cm-1_per_GPa": 1.6, "kinetic_energy_and_motion": "Zr 57%, Ga 43%"}, {"frequency_cm-1": 150, "symmetry": "A2u", "allowed_in": "infrared", "gruneisen_parameter": 1.2, "slope_cm-1_per_GPa": 1.6, "kinetic_energy_and_motion": "Zr 53%, Ga 33%"}, {"frequency_cm-1": 166, "symmetry": "E2g", "allowed_in": "Raman", "gruneisen_parameter": 1.4, "slope_cm-1_per_GPa": 2.0, "kinetic_energy_and_motion": "Ga 67%, Ti 20%"}, {"frequency_cm-1": 173, "symmetry": "E1u", "allowed_in": "infrared", "gruneisen_parameter": 1.38, "slope_cm-1_per_GPa": 2.0, "kinetic_energy_and_motion": "Zr 71%, Ga 25%"}, {"frequency_cm-1": 176, "symmetry": "E2u", "allowed_in": "neither Raman nor infrared", "gruneisen_parameter": 1.7, "slope_cm-1_per_GPa": 2.6, "kinetic_energy_and_motion": "Zr 60%, Ga 35%"}, {"frequency_cm-1": 186, "symmetry": "B2g", "allowed_in": "neither Raman nor infrared", "gruneisen_parameter": 2.18, "slope_cm-1_per_GPa": 3.5, "kinetic_energy_and_motion": "Zr 82%, Ga 18%"}, {"frequency_cm-1": 191, "symmetry": "B1g", "allowed_in": "neither Raman nor infrared", "gruneisen_parameter": 1.31, "slope_cm-1_per_GPa": 2.1, "kinetic_energy_and_motion": "Ti 100%"}, {"frequency_cm-1": 206, "symmetry": "A2u", "allowed_in": "infrared", "gruneisen_parameter": 1.36, "slope_cm-1_per_GPa": 2.4, "kinetic_energy_and_motion": "Ti 69%, Ga 31%"}, {"frequency_cm-1": 209, "symmetry": "B2u", "allowed_in": "neither Raman nor infrared", "gruneisen_parameter": 1.76, "slope_cm-1_per_GPa": 3.1, "kinetic_energy_and_motion": "Zr 56%, Ga 44%"}, {"frequency_cm-1": 213, "symmetry": "A2g", "allowed_in": "neither Raman nor infrared", "gruneisen_parameter": 1.14, "slope_cm-1_per_GPa": 2.1, "kinetic_energy_and_motion": "Zr 57%, Ga 24%, Ti 19%"}, {"frequency_cm-1": 214, "symmetry": "E2g", "allowed_in": "Raman", "gruneisen_parameter": 1.64, "slope_cm-1_per_GPa": 3.0, "kinetic_energy_and_motion": "Ga 35%, Ti 33%, Zr 32%"}, {"frequency_cm-1": 215, "symmetry": "E2u", "allowed_in": "neither Raman nor infrared", "gruneisen_parameter": 1.41, "slope_cm-1_per_GPa": 2.6, "kinetic_energy_and_motion": "Ti 93%"}, {"frequency_cm-1": 217, "symmetry": "B1u", "allowed_in": "neither Raman nor infrared", "gruneisen_parameter": 1.56, "slope_cm-1_per_GPa": 2.9, "kinetic_energy_and_motion": "Ga 48%, Zr 37%"}, {"frequency_cm-1": 221, "symmetry": "A1g", "allowed_in": "Raman", "gruneisen_parameter": 1.54, "slope_cm-1_per_GPa": 2.9, "kinetic_energy_and_motion": "Ga 57%, Zr 43%"}, {"frequency_cm-1": 226, "symmetry": "E1g", "allowed_in": "Raman", "gruneisen_parameter": 1.51, "slope_cm-1_per_GPa": 2.9, "kinetic_energy_and_motion": "Ti 73%, Ga 26%"}, {"frequency_cm-1": 233, "symmetry": "E1u", "allowed_in": "infrared", "gruneisen_parameter": 1.89, "slope_cm-1_per_GPa": 3.8, "kinetic_energy_and_motion": "Ti 48%, Ga 41%"}, {"frequency_cm-1": 238, "symmetry": "E2g", "allowed_in": "Raman", "gruneisen_parameter": 1.45, "slope_cm-1_per_GPa": 3.0, "kinetic_energy_and_motion": "Ga 50%, Ti 27%, Zr 23%"}, {"frequency_cm-1": 239, "symmetry": "E1u", "allowed_in": "infrared", "gruneisen_parameter": 1.42, "slope_cm-1_per_GPa": 2.9, "kinetic_energy_and_motion": "Ga 60%, Zr 32%"}, {"frequency_cm-1": 252, "symmetry": "B1u", "allowed_in": "neither Raman nor infrared", "gruneisen_parameter": 1.86, "slope_cm-1_per_GPa": 4.0, "kinetic_energy_and_motion": "Ti 85%"}, {"frequency_cm-1": 264, "symmetry": "A2g", "allowed_in": "neither Raman nor infrared", "gruneisen_parameter": 1.99, "slope_cm-1_per_GPa": 4.5, "kinetic_energy_and_motion": "Ti 76%, Ga 19%"}], "bulk_modulus_GPa": 117, "percent_change_of_axes_for_1_percent_of_volume": {"a": 0.3, "c": 0.4}}, "ground_state": {"method": "r²SCAN", "program": "dft", "energy_above_hull_meV_per_atom": 0, "magnetic_order": "ferromagnetic", "kind_of_order_is_decided_in_this_method": false}, "notes_on_the_results": {"notes": ["If it's really a metal, free electrons largely hide the infrared lines.", "A separate calculation of its harmonic spectrum, by frozen waves, found no imaginary mode at its own wavevectors.", "The remaining notes are on the crystal's structure and ground state.", "The magnetic order is undecided, since the lowest states are too close to rank with confidence."]}, "run_times": {"this_property": ["r²SCAN relaxation in a fixed cell, 5 runs (16 atoms, 441 k-points, spin-polarised): from 22 s (1 step) to 40 s (3 steps) on 16 vCPUs (AMD EPYC), summing to 2.6 min.", "r²SCAN finite-difference Γ-point phonons with their ground state, 3 runs (16 atoms, 441 k-points, spin-polarised): 12 to 14 min each on 16 vCPUs (AMD EPYC), summing to 38 min.", "Together these used 11 vCPU-hours."]}}